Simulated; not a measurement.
{"formula": "Zr2RuPdSb2", "space_group": "I-42d", "property": "lattice thermal conductivity", "of": {"temperature_K": 600}, "method": {"name": "the phonons' Boltzmann equation with three-phonon, four-phonon and isotope scattering, and wave-like tunnelling between branches, on forces from r²SCAN", "program": "The DFT code, phono3py 4.13 and FourPhonon 1.3, with our own scripts for the force constants", "known_error": "In our test of r²SCAN near 300 K on 44 crystals that are bonded in three dimensions, it lay typically 13% above single crystals' measured values and 50% above polycrystals', and one in ten was off by a factor of 2."}, "notes": ["The crystal is taken as perfectly ordered, and any mixing of its elements on one kind of site, as in a solid solution, would usually lower the conductivity, and greatly if their masses differ widely.", "The conductivity is a mean over directions, for the perfect lattice as it is at 0 K, whether or not that survives to this temperature.", "The force constants were fitted to the forces in 118 randomly displaced supercells, with Born charges found by perturbation theory with r²SCAN.", "The strongest bonds set the cubic forces' share, which says little of a loosely held atom.", "The carriers' medians are weighted by the heat that each mode carries, and that of the free path needn't be the product of the other two. These medians follow whichever modes still carry the heat, so more scattering can raise them.", "Branches are counted from the lowest at each wavevector.", "The phonons' mesh has 810 wavevectors, and a listed mode's share of the heat is that of all its equivalent wavevectors together. The modes nearest Γ also stand for the longer waves that the mesh misses, so their shares, and those of the lowest frequencies, depend on the mesh.", "Tunnelling between branches is in the conductivity, and is left out of the shares of the heat and of the medians.", "Wavevectors q are in the reciprocal axes of the conventional cell.", "The values leave out spin–orbit coupling."], "caution": "The crystal's structure or ground state is in some doubt; see the notes after the results.", "values": {"conductivity_W_per_m_K": 6.5, "conductivity_by_axis_W_per_m_K": {"a": 6.5, "b": 6.5, "c": 6.4}, "isotopically_pure_conductivity_W_per_m_K": 6.6, "conductivity_in_100_nm_grains_W_per_m_K": 4.7, "conductivity_by_axis_within_one_100_nm_grain_W_per_m_K": {"a": 4.7, "b": 4.7, "c": 4.6}, "frequency_below_which_heat_is_carried_in_100_nm_grains_cm-1": {"50%": 84, "90%": 150}, "percent_of_heat_by_the_lowest_three_branches_in_100_nm_grains": 59, "lattice_thermal_diffusivity_mm2_per_s": 3.4, "isochoric_heat_capacity_MJ_per_m3_K": 1.93, "heat_carriers": {"median_free_path_nm": 25, "median_speed_km_per_s": 2.6, "median_lifetime_ps": 8.7, "percent_of_heat_capacity_that_carries_half_the_heat": 2.3}, "frequency_below_which_heat_is_carried_cm-1": {"50%": 70, "90%": 140}, "percent_of_heat_by_frequency_cm-1": {"0 to 20": 5, "20 to 40": 16, "40 to 60": 18, "60 to 80": 18, "80 to 100": 14, "100 to 120": 9, "120 to 140": 8, "140 to 160": 4, "160 to 180": 3, "over 180": 3}, "percent_of_heat_by_branch": {"1": 22, "2": 20, "3": 27, "4": 4, "5": 3, "6": 2, "7 to 36": 23}, "modes_that_carry_the_most_heat": [{"branch": 3, "at": "q = (1/9, 0, 0)", "equivalent_wavevectors": 4, "frequency_cm-1": 30, "speed_km_per_s": 5.1, "lifetime_ps": 45, "percent_of_heat": 3.0}, {"branch": 3, "at": "q = (1/9, 0, 1/5)", "equivalent_wavevectors": 8, "frequency_cm-1": 41, "speed_km_per_s": 5.1, "lifetime_ps": 27, "percent_of_heat": 2.9}, {"branch": 3, "at": "q = (1/9, 1/9, 1/5)", "equivalent_wavevectors": 8, "frequency_cm-1": 51, "speed_km_per_s": 5.0, "lifetime_ps": 21, "percent_of_heat": 1.9}, {"branch": 2, "at": "q = (1/9, 0, 0)", "equivalent_wavevectors": 4, "frequency_cm-1": 17, "speed_km_per_s": 2.8, "lifetime_ps": 86, "percent_of_heat": 1.7}, {"branch": 1, "at": "q = (1/9, 0, 0)", "equivalent_wavevectors": 4, "frequency_cm-1": 16, "speed_km_per_s": 2.8, "lifetime_ps": 79, "percent_of_heat": 1.6}, {"branch": 2, "at": "q = (1/9, 0, 1/5)", "equivalent_wavevectors": 8, "frequency_cm-1": 22, "speed_km_per_s": 2.8, "lifetime_ps": 47, "percent_of_heat": 1.5}, {"branch": 3, "at": "q = (1/9, 1/9, 0)", "equivalent_wavevectors": 4, "frequency_cm-1": 43, "speed_km_per_s": 5.0, "lifetime_ps": 27, "percent_of_heat": 1.5}, {"branch": 3, "at": "q = (2/9, 1/9, 1/5)", "equivalent_wavevectors": 16, "frequency_cm-1": 71, "speed_km_per_s": 4.7, "lifetime_ps": 10, "percent_of_heat": 1.5}], "heat_capacity_weighted_anharmonic_linewidth_percent_of_frequency": 0.82, "cubic_forces_at_classical_thermal_displacements_percent_of_harmonic": 18, "four_phonon_percent_of_heat_carrying_phonons_scattering": 8, "tunnelling_percent_of_conductivity": 6}, "structure": {"cell": {"a": 6.336, "c": 12.638}, "sites": [["Zr", "8d", 0.2443, 0.25, 0.125], ["Ru", "4a", 0, 0, 0], ["Pd", "4b", 0, 0, 0.5], ["Sb", "8d", 0.7559, 0.25, 0.125]], "relaxed_in": "r²SCAN", "starting_structure": "a calculated one from the Open Quantum Materials Database"}, "ground_state": {"method": "r²SCAN", "program": "dft", "energy_above_hull_meV_per_atom": 0, "magnetic_order": "none"}, "notes_on_the_results": {"notes": ["The conductivity would be 9% higher without four-phonon scattering, and unchanged in the relaxation-time approximation.", "Our own correction for the longest sound waves, which phono3py's mesh samples poorly, gives 8% of the conductivity.", "The grains' walls are taken to scatter every phonon. The conductivity in grains includes 0.39 W/(m K) of tunnelling, which was calculated again with the walls' scattering added to the modes' widths. The values by axis within one grain include tunnelling.", "Tunnelling isn't calculated again for the mean values without four-phonon scattering and with one isotope of each element, but is held at 0.39 W/(m K).", "By the fitted force constants, the lowest optical mode at Γ is 110 cm⁻¹, with 66% of its kinetic energy on Sb and 34% on Zr; and the lowest mode of the waves that double the cell, at the zone-boundary point q = (0, 0, 1), is 69 cm⁻¹, moving the atoms mostly perpendicular to c, with 42% of its kinetic energy on Sb, 25% on Zr, 17% on Pd and 17% on Ru. A mode can be low because its atoms are heavy, so these shares needn't show which atom is held most loosely.", "A separate calculation of its harmonic spectrum, by frozen waves, found no imaginary mode at its own wavevectors.", "The remaining notes are on the crystal's structure and ground state.", "Without spin–orbit coupling, a narrow gap in r²SCAN of a compound of Sb, Te, Hg or Tl can be too wide as well as too narrow."]}, "run_times": {"this_property": ["Drawing of randomly displaced supercells: 1 s on 4 vCPUs (AMD EPYC).", "r²SCAN single point, 112 runs: from 11 s (36 atoms, 12 k-points) to 46 s (60 atoms, 12 k-points) on 16 vCPUs (AMD EPYC), summing to 42 min.", "r²SCAN single point, 10 runs (36 atoms, 9 k-points): 36 to 46 s each on 4 vCPUs (Intel Xeon), summing to 6.5 min.", "r²SCAN DFPT permittivity and Born charges with their ground state (12 atoms, 5×5×5 k-mesh, further k-points of its own for the field's response): 52 s on 16 vCPUs (AMD EPYC).", "phono3py and FourPhonon, phonon Boltzmann transport with three-phonon scattering and randomly sampled four-phonon processes, after a fit of force constants to given forces (12 atoms, 810 three-phonon q-points): 4.0 min on 16 vCPUs (AMD EPYC).", "Together these used 13 vCPU-hours."]}}